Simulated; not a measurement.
{"formula": "BaMg2PtAl", "space_group": "P4/mmm", "property": "orbital make-up of the electronic states", "method": {"name": "r²SCAN, with Löwdin's projections of the states", "program": "our DFT code", "known_error": "In our tests on 61 crystals, our DFT code and VASP agreed within 0.05 eV on a centre and 1 point on a share nine times in ten, but another choice of orbitals often changes a share by 10 to 60% of itself, and typically moves a centre by 0.1 eV, or by 0.3 for an early metal's d and 0.7 for a metal's p."}, "notes": ["Our DFT code projects the states on free atoms' orbitals, made orthogonal by Löwdin's method, and our own script averages over energy, so counts and shares are approximate.", "A shell's centre is the mean energy of the middle 80% of its filled states, over all its element's atoms, and its marks are the means around their 10% and 90% points. Its count includes its share of the bonds, so a formally empty shell has one too.", "Energies are from the Fermi level, and states are counted down to −12 eV, or −17 for Ba 5p and Al 3p. A shell may have gaps between its marks, so its centre is a mean and needn't be a level. Weight in a distant band can pull a mark far out, and the centre too.", "Densities of states are of both spins, and are converged to about 5%, except beside narrow peaks and in dips. Those at the Fermi level are averaged over about 0.1 eV, so beside a steep edge they take in its tail.", "The rest of the states lies in shells that aren't named, such as most elements' outer s, or in no orbital, as between the atoms. Most metals' empty p shells aren't projected on, so their neighbours' counts and shares take in part of that weight.", "The empty d shell of Ba is projected on for the shares, and not for the counts.", "The d shell of Ba is wide enough to take in part of the neighbours' states, so its weight at the Fermi level can be too high.", "These states are calculated without spin–orbit coupling, which would split Ba 5p and Pt 5d.", "The remaining notes are on the crystal's structure and ground state.", "r²SCAN can give a metal moments that are too large, or that the real one lacks, and can choose the wrong order."], "values": {"filled_shells": {"Ba 5p": {"electrons_per_atom": 6.0, "centre_eV": -14.3, "lower_mark_eV": -14.4, "upper_mark_eV": -14.2}, "Pt 5d": {"electrons_per_atom": 9.3, "centre_eV": -4.11, "lower_mark_eV": -4.8, "upper_mark_eV": -3.5}, "Al 3p": {"electrons_per_atom": 2.9, "centre_eV": -2.5, "lower_mark_eV": -5.5, "upper_mark_eV": -0.7}}, "states_at_the_fermi_level_per_eV_per_atom": 0.22, "mean_states_per_eV_per_atom_in_ranges_from_the_fermi_level": {"−1.5 to 0 eV": 0.37, "−0.3 to 0 eV": 0.17, "0 to 0.3 eV": 0.42, "0 to 1.5 eV": 0.46}, "shares_at_the_fermi_level_percent": {"Ba 5d": 42, "Al 3p": 22, "Pt 5d": 12, "the rest": 24}, "states_at_the_fermi_level_per_eV_per_atom_of_its_element": {"Ba 5d": 0.46, "Pt 5d": 0.13, "Al 3p": 0.24}}, "structure": {"cell": {"a": 5.134, "c": 4.855}, "sites": [["Ba", "1a", 0, 0, 0], ["Mg", "2e", 0, 0.5, 0.5], ["Pt", "1d", 0.5, 0.5, 0.5], ["Al", "1c", 0.5, 0.5, 0]], "relaxed_in": "r²SCAN", "starting_structure": "a calculated one from the Alexandria database"}, "ground_state": {"method": "r²SCAN", "program": "our DFT code", "energy_above_hull_meV_per_atom": 52, "magnetic_order": "ferromagnetic"}, "notes_on_the_results": {"notes": ["Within 1.5 eV of the Fermi level the density of states, per eV and atom and averaged over about 0.1 eV, is highest (0.67) at the upper end of that range. Within 1.5 eV of the Fermi level it is lowest (0.15) at −0.10 eV."]}, "run_times": {"this_property": ["Our DFT code, r²SCAN single point with density of states, 2 runs (5 atoms, 392 k-points, 2,366-point k-mesh for the density of states, spin-polarised): 20 to 24 s each on 16 vCPUs (AMD EPYC).", "Of these, the runs added for the analysis of the shells (methods run: r²SCAN) used 5.3 vCPU-minutes.", "Of these, the runs added for the analysis of the Fermi level (methods run: r²SCAN) used 6.4 vCPU-minutes.", "A calculation may also rest on runs that weren't added for it."]}}